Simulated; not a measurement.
{"formula": "MnPd3Pt2", "space_group": "Cmmm", "property": "surface energy and work function", "of": {"face": "(0 1 0)", "termination": "PdPt, with MnPd at 1.94 Å beneath it as cut"}, "method": {"name": "r²SCAN on a slab", "program": "dft", "known_error": "In our r²SCAN tests on four faces of Fe and Ni, work functions were 0.25 to 1.0 eV too low, and Fe's mean surface energy matched measurement; other magnets' are untested."}, "notes": ["The slab was started in the crystal's magnetic order, and no other was tried at the face.", "The surface stress is rough: in our test on one face of a metal, it went from 0.8 to 1.9 N/m with the mesh and the thickness.", "The moments are sizes, for each element's outermost atoms, however deep those lie. Each is within a sphere whose radius is about 0.4 of its atom's shortest bond, so a change in that bond at the face changes the value by that alone.", "The cut breaks 26.3 Pd–Pt (2.81 Å), 13.1 Pd–Pd (2.81 Å) and 13.1 Pt–Pt (2.77 Å) bonds per nm², for the two new faces together.", "The slab is bare and stoichiometric. A learned potential (PET-OMat) chose its cut and starting positions, from which r²SCAN relaxed it. A reconstruction may have been missed, and no other thickness was tried.", "The values leave out spin–orbit coupling.", "The remaining notes are on the crystal's structure and ground state.", "r²SCAN can give a metal moments that are too large, or that the real one lacks, and can choose the wrong order."], "values": {"surface_energy_J_per_m2": 1.79, "work_function_eV": 5.23, "tensile_surface_stress_averaged_over_directions_N_per_m": 2.5, "outer_atoms_move_out_from_slab_middle_A": {"Pd": 0.03, "Pt": -0.09}, "moment_within_spheres_of_topmost_atoms_μB": {"Mn": 4.11}, "their_moment_within_spheres_in_the_crystal_μB": {"Mn": 4.13}}, "structure": {"cell": {"a": 3.877, "b": 11.767, "c": 3.924}, "sites": [["Mn", "2a", 0, 0, 0], ["Pd", "2c", 0.5, 0, 0.5], ["Pd", "4i", 0, 0.3365, 0], ["Pt", "4j", 0, 0.1659, 0.5]], "relaxed_in": "r²SCAN", "starting_structure": "a guess, made by putting other elements into another crystal's structure, and relaxing or resizing it with learned potentials", "slab": {"atoms": 12, "thickness_A": 11.8, "surface_cell": {"a": 3.88, "b": 3.92, "gamma": 90.0}}}, "ground_state": {"method": "r²SCAN", "program": "dft", "energy_above_hull_meV_per_atom": 8, "magnetic_order": "antiferromagnetic"}, "run_times": {"this_property": ["The learned potential PET-OMat, first guess at the structure, which DFT may not use (12 atoms): 11 s on 4 vCPUs (AMD EPYC).", "The learned potential PET-OMat, screening and relaxations of candidate slabs, 3 runs (at most 96 atoms): from 20 s (1 face) to 1.7 min (13 faces) on 16 vCPUs (Intel Xeon), summing to 2.6 min.", "r²SCAN relaxation in a fixed cell, 3 runs (spin-polarised, cell with vacuum, 4 steps): from 32 s (12 atoms, 100 k-points) to 3.1 min (60 atoms, 21 k-points) on 16 vCPUs (Intel Xeon), summing to 5.1 min.", "r²SCAN single point, 6 runs (spin-polarised): from 31 s (12 atoms, 1,190 k-points) to 4.9 min (12 atoms, 1,160 k-points) on 16 vCPUs (Intel Xeon), summing to 13 min.", "Together these used 5.6 vCPU-hours.", "These runs were for 3 cuts of its faces together."]}}